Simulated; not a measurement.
{"formula": "Y2NbIr4Si3", "space_group": "P-4m2", "property": "electric field gradients and quadrupole couplings", "method": {"name": "r²SCAN", "program": "dft", "known_error": "These runs use's own PAW data, which differ from the ground state's."}, "notes": ["The gradients are for atoms at rest. Vzz is the tensor's principal value of largest size. A coupling is the size of eQVzz/h, for the isotope's tabulated quadrupole moment Q (Stone, IAEA, INDC(NDS)-0833, 2021). A site's number counts its element's sites in the structure's order.", "Spin–orbit coupling is left out, which can move the gradients at and beside Ir. In our tests it moved some heavy elements' by next to nothing, and Bi's in Bi₂Se₃ by over half."], "caution": "Some of these results are doubtful; see the notes after them.", "structure": {"cell": {"a": 4.085, "c": 10.374}, "sites": [["Y", "2g", 0, 0.5, 0.2633], ["Nb", "1a", 0, 0, 0], ["Ir", "1c", 0.5, 0.5, 0.5], ["Ir", "1d", 0, 0, 0.5], ["Ir", "2g", 0, 0.5, 0.8557], ["Si", "1b", 0.5, 0.5, 0], ["Si", "2g", 0, 0.5, 0.6254]], "relaxed_in": "r²SCAN", "starting_structure": "a calculated one from the Alexandria database"}, "values": {"sites": {"Y": {"Vzz_1e21_V_per_m2": 3.89, "asymmetry": 0.46}, "Nb": {"Vzz_1e21_V_per_m2": 4.02, "asymmetry": 0.0, "isotope": "93Nb", "quadrupole_coupling_size_MHz": 31.1, "highest_NQR_line_MHz": 5.19}, "Ir1": {"Vzz_1e21_V_per_m2": 13.9, "asymmetry": 0.0, "Vzz_axis": "along c", "isotope": "191Ir", "quadrupole_coupling_size_MHz": 275, "highest_NQR_line_MHz": 137}, "Ir2": {"Vzz_1e21_V_per_m2": 11.8, "asymmetry": 0.0, "Vzz_axis": "along c", "isotope": "191Ir", "quadrupole_coupling_size_MHz": 233, "highest_NQR_line_MHz": 116}, "Ir3": {"Vzz_1e21_V_per_m2": 39.0, "asymmetry": 0.02, "Vzz_axis": "at right angles to c", "isotope": "191Ir", "quadrupole_coupling_size_MHz": 770, "highest_NQR_line_MHz": 385}, "Si1": {"Vzz_1e21_V_per_m2": 0.9, "asymmetry": 0.0}, "Si2": {"Vzz_1e21_V_per_m2": -2.48, "asymmetry": 0.08}}}, "ground_state": {"method": "r²SCAN", "program": "dft", "energy_above_hull_meV_per_atom": 7, "magnetic_order": "none"}, "notes_on_the_results": {"notes": ["By Löwdin's projections in the DFT code, Ir1's d orbitals hold 8.12 electrons, and dxy + dx²−y² − (dxz + dyz)/2 − dz² is −0.21, with z along the axis of Vzz; Ir2's d orbitals hold 8.11 electrons, and dxy + dx²−y² − (dxz + dyz)/2 − dz² is −0.16, with z along the axis of Vzz; Ir3's d orbitals hold 8.04 electrons, and dxy + dx²−y² − (dxz + dyz)/2 − dz² is +0.02, with z along the axis of Vzz. These counts move charge from anions to cations, so they compare only between sites with like neighbours, and to about 0.03 electron. A positive imbalance makes Vzz more positive, but uneven p orbitals, which aren't counted, often outweigh it.", "The gradient at Ir1, Ir2 and Ir3 is less sure than the known error says.", "At Y, Nb, Si1 and Si2, a coarser mesh of k-points may change the gradient by up to a quarter, or by 0.04 × 10²¹ V/m² where it is small."]}, "run_times": {"this_property": ["r²SCAN single point with electric field gradients (10 atoms, 2,250 k-points): 2.0 min on 4 vCPUs (Intel Xeon).", "r²SCAN single point with electric field gradients on a coarser k-mesh as a check (10 atoms, 1,024 k-points): 57 s on 4 vCPUs (Intel Xeon).", "r²SCAN single point (10 atoms, 486 k-points): 28 s on 4 vCPUs (AMD EPYC).", "Together these used 14 vCPU-minutes."]}}